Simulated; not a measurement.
{"formula": "La2YAl3", "space_group": "Cmmm", "property": "Bader charges", "method": {"name": "r²SCAN, with Bader's analysis of the density", "program": "our DFT code", "known_error": "In our tests on over 100 crystals, our DFT code's and VASP's mean charges of an element differed by 0.01 e in the median, and by about 0.3 e at most, in perchlorates, where our DFT code's match a calculation with all the electrons."}, "notes": ["Sites are numbered by element in the order of the structure's list, and are given only where an element's atoms differ by 0.05 e or more.", "A Bader charge is not an oxidation state: in a salt it's usually smaller, and in an alloy it also counts how the atoms share the space.", "Our own script averages the atoms' charges, and gives any maximum of the density on a bond between two like atoms of a non-metal or metalloid to those atoms.", "Electrons between the atoms, as in an electride, count as an atom's unless the density has a maximum there."], "structure": {"cell": {"a": 5.293, "b": 15.922, "c": 7.472}, "sites": [["La", "2a", 0, 0, 0], ["La", "2d", 0, 0, 0.5], ["La", "4i", 0, 0.3385, 0], ["Y", "4j", 0, 0.3329, 0.5], ["Al", "4l", 0, 0.5, 0.267], ["Al", "8n", 0, 0.1719, 0.2659]], "relaxed_in": "r²SCAN", "starting_structure": "a calculated one from the Alexandria database"}, "values": {"mean_charges_e": {"La": 1.06, "Y": 1.4, "Al": -1.17}, "charges_of_unlike_sites_e": {"La1": 1.08, "La2": 1.01, "La3": 1.07}, "mean_basin_volumes_Å3": {"La": 25.2, "Y": 18.1, "Al": 29.6}}, "ground_state": {"method": "r²SCAN", "program": "our DFT code", "energy_above_hull_meV_per_atom": 73, "magnetic_order": "none"}, "run_times": {"this_property": ["Our DFT code, r²SCAN single point with Bader charges (12 atoms, 320 k-points): 13 s on 16 vCPUs (AMD EPYC)."]}}